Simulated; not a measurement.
{"formula": "Rh3SnB", "space_group": "I4/mcm", "property": "optical response and colour of a metal", "method": {"name": "r²SCAN", "program": "dft", "known_error": "In our tests on 21 metals, its reflectance near 633 nm missed the measured one by 4 percentage points in the median, but by 19 to 28 in copper, TiN and AuAl₂, and in an earlier test by 38 in VN."}, "notes": ["The spectrum is that of independent particles, without local fields or spin–orbit coupling. The free electrons' damping isn't calculated, but taken as 0.1 eV. The transitions between bands are smeared by 0.1 eV, and their lifetimes, which would smooth peaks and dips, are left out.", "A reflectance is a flat surface's at normal incidence, and the colour is that of its mirror reflection in daylight. They and ε are means over polarisations. The film is free-standing and has that mean ε, and the sunlight is AM1.5G. The sphere is far smaller than the wavelength, and a value for a range is a mean over photon energy.", "The lowest plasmon is taken as the first energy at which ε₁ rises through zero with an ε₂ under 2, or under 5 if that zero is sharp. The strongest peak of energy loss can lie far higher. Over 8 eV ε₁ often grazes zero, so the plasmon can be many eV wide, and another zero could have counted. Its energy hasn't been tested against measurement."], "values": {"unscreened_plasma_energy_of_free_electrons_eV": 2.24, "least_unscreened_plasma_energy_over_polarisations_eV": 1.7, "polarisation_of_plasmon_and_onset": "across c", "lowest_plasmon_eV": 15.61, "interband_onset_eV": null, "reflectance_percent": {"450 nm": 46, "550 nm": 50, "633 nm": 54, "650 nm": 55}, "permittivity_at_633_nm": {"ε1": 1.1, "ε2": 23}, "interband_ε2": {"0.5 eV": 49, "0.75 eV": 29, "1 eV": 20, "1.25 eV": 19, "1.5 eV": 31, "2 eV": 22, "3 eV": 14, "5 eV": 7.6}, "colour_CIELAB": {"L*": 76, "a*": 2, "b*": 5, "C*": 6}, "sunlight_absorbed_by_an_opaque_piece_percent": 47, "daylight_through_a_10_nm_film_percent": 25, "width_of_hyperbolic_range_eV": 0.0, "absorption_of_a_small_sphere_in_water_um2_per_um3": {"400 to 700 nm": 14, "700 to 1350 nm": 4.0}, "mean_interband_ε2_from_800_to_2500_nm": 26}, "structure": {"cell": {"a": 5.73, "c": 8.48}, "sites": [["Rh", "4a", 0, 0, 0.25], ["Rh", "8h", 0.193, 0.693, 0], ["Sn", "4b", 0, 0.5, 0.25], ["B", "4c", 0, 0, 0]], "relaxed_in": "r²SCAN", "starting_structure": "a calculated one from the Alexandria database"}, "ground_state": {"method": "r²SCAN", "program": "dft", "energy_above_hull_meV_per_atom": 0, "magnetic_order": "none"}, "notes_on_the_results": {"notes": ["The free electrons' plasma energy is 2.24 eV (2.5 across c and 1.7 along c). The plasmon is given for light polarised across c, where the crystal conducts best. That polarisation's ε₁ first rises through zero at 0.86 eV, but with an ε₂ of 25 that is too damped to count as a plasmon. The lowest zero that is sharp, or has little loss, is the plasmon at 15.61 eV.", "Up to 8 eV, the mean ε₂ of the transitions between bands has local peaks of 34 at 1.6 eV and 11 at 5.9 eV. For light polarised across c, the ε₂ of the transitions between bands is already over 1 at 0.3 eV, the lowest energy that is looked at, so no onset is given. A clear window, in which it stays under 1 just above the plasmon, is looked for only where the plasmon lies under 5 eV.", "At 633 nm, by axis, ε is 2.3 + 19i across c and −1.1 + 32i along c. Depending on the polarisation, it reflects 51% across c and 62% along c, a contrast of 11 points.", "The absorption of a small sphere of it in water has no strong, clear peak between 0.5 and 5 eV, but rises to 43 μm² per μm³ by 5 eV. The sphere's plasmon needs ε₁ near −3.5 and a small ε₂.", "From 1.89 eV to 2.91 eV, ε₁ is negative for one polarisation and positive for another, and that is the widest of several such stretches. But to count as hyperbolic it has to be larger in size than ε₂ in both, and no such range is 0.05 eV wide. Within that stretch it comes nearest at 2.36 eV, where ε is 4.0 + 14i across c and −4.6 + 18i along c."]}, "run_times": {"this_property": ["r²SCAN single point with independent-particle optics (10 atoms, 432 k-points, 143 bands, k·p interpolation between the k-points): 80 s on 4 vCPUs (AMD EPYC)."]}}